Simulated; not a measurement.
{"formula": "Ir2Ga", "space_group": "P2/m", "property": "Mössbauer parameters", "of": {"nucleus": "193Ir"}, "method": {"name": "r²SCAN", "program": "dft", "known_error": "These runs use's own PAW data, which differ from the ground state's."}, "notes": ["Spin–orbit coupling is left out, which can move the gradients at and beside Ir. In our tests it moved some heavy elements' by next to nothing, and Bi's in Bi₂Se₃ by over half.", "Where the asymmetry is near 1, the signs and Vzz's axis say little."], "structure": {"cell": {"a": 4.626, "b": 2.804, "c": 6.572, "beta": 98.6}, "sites": [["Ir", "1a", 0, 0, 0], ["Ir", "1e", 0.5, 0.5, 0], ["Ir", "2m", 0.2669, 0, 0.6545], ["Ga", "2n", 0.2258, 0.5, 0.3223]], "relaxed_in": "r²SCAN", "starting_structure": "a calculated one from the Alexandria database"}, "values": {"sites": {"Ir1": {"isomer_shift_mm_per_s": -0.31, "quadrupole_splitting_mm_per_s": -1.51, "Vzz_1e21_V_per_m2": -8.99, "asymmetry": 0.75, "Vzz_axis": "towards a neighbouring Ir"}, "Ir2": {"isomer_shift_mm_per_s": -0.22, "quadrupole_splitting_mm_per_s": 2.97, "Vzz_1e21_V_per_m2": 16.8, "asymmetry": 0.96, "Vzz_axis": "along b (towards a neighbouring Ir)"}, "Ir3": {"isomer_shift_mm_per_s": -0.87, "quadrupole_splitting_mm_per_s": 1.2, "Vzz_1e21_V_per_m2": 7.75, "asymmetry": 0.07, "Vzz_axis": "at 76° to its shortest bond (to Ga)"}}, "mean_isomer_shift_mm_per_s": -0.57}, "ground_state": {"method": "r²SCAN", "program": "dft", "energy_above_hull_meV_per_atom": 32, "magnetic_order": "none"}, "notes_on_the_results": {"notes": ["The parameters are for atoms at rest. Velocities are for the γ ray of 73 keV. The splitting has the sign of eQVzz, for the ground level's tabulated quadrupole moment Q of +751 mb (Stone, IAEA, INDC(NDS)-0833, 2021). A site's number counts its element's sites in the structure's order.", "By Löwdin's projections in the DFT code, Ir1's d orbitals hold 7.98 electrons, and dxy + dx²−y² − (dxz + dyz)/2 − dz² is −0.04, with z along the axis of Vzz; Ir2's d orbitals hold 7.87 electrons, and dxy + dx²−y² − (dxz + dyz)/2 − dz² is +0.24, with z along the axis of Vzz; Ir3's d orbitals hold 8.05 electrons, and dxy + dx²−y² − (dxz + dyz)/2 − dz² is −0.05, with z along the axis of Vzz. These counts move charge from anions to cations, so they compare only between sites with like neighbours, and to about 0.03 electron. A positive imbalance makes Vzz more positive, but uneven p orbitals, which aren't counted, often outweigh it.", "The isomer shift is against Ir metal, from the density at the nucleus by a straight line that is fitted to the measured shifts of 7 sites. So few sites make the known error itself unsure, and five of them are complex ions, which we calculated in salts of our own choice."]}, "run_times": {"this_property": ["r²SCAN single point with electric field gradients (6 atoms, 4,608 k-points): 43 s on 16 vCPUs (Intel Xeon).", "r²SCAN single point with electric field gradients on a coarser k-mesh as a check (6 atoms, 2,184 k-points): 69 s on 4 vCPUs (Intel Xeon).", "r²SCAN single point (6 atoms, 1,056 k-points): 36 s on 4 vCPUs (AMD EPYC).", "Together these used 18 vCPU-minutes."]}}